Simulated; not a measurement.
{"series": "Fluorite oxides with 2 Sc on cation sites, 1 anion vacancy and 1 uncompensated anion vacancy, in a cell of 32 formula units, stress-free", "what_changes": "the host", "about": "These values are gathered from the members' own records, and the series may have further members that aren't given here. A pair of members is compared in the methods that have both. The methods disagree on it if two put it in opposite orders, each by more than any stated margin, and it's otherwise too close to tell if one is within that margin. Signs are counted likewise. A percentage is null where the mean size is within the margin. Agreement between methods doesn't show that they're right.", "quantities": [{"quantity": "the monoclinic (P2₁/c) phase's energy over the polar phase's, in meV per formula unit"}, {"quantity": "the tetragonal (P4₂/nmc) phase's energy over the polar phase's, in meV per formula unit"}, {"quantity": "the polar phase's gap, in eV", "methods_and_checks": ["DFT, from structures that the learned potential PET-MAD proposed. Each semilocal functional has its own relaxations, and any other method is a single point on those of r²SCAN+rVV10. The gap counts a defect's level. The nearest checks against measurements follow. The HSE06 gap, against a film of Hf0.5Zr0.5O2: 6% too high on 1 value (mark 10%). This met our marks."], "members": [{"member": "Hf0.5Zr0.5O2", "r²SCAN+rVV10": 1.51, "r²SCAN": 1.56, "PBEsol": 1.26, "LDA": 1.18, "HSE06": 2.15}, {"member": "HfO2", "r²SCAN+rVV10": 1.74, "r²SCAN": 1.79, "PBEsol": 1.49, "LDA": 1.41, "HSE06": 2.4}, {"member": "ZrO2", "r²SCAN+rVV10": 1.56, "r²SCAN": 1.6, "PBEsol": 1.32, "LDA": 1.25, "HSE06": 2.2}], "agreement": {"margin": 0.03, "all methods": {"on_each_member's_sign": {"agree": 3, "disagree": 0}, "on_each_pair's_order": {"agree": 3, "disagree": 0}}, "r²SCAN against r²SCAN+rVV10": {"on_each_member's_sign": {"agree": 3, "disagree": 0}, "on_each_pair's_order": {"agree": 3, "disagree": 0}, "mean_difference": 0.0467, "mean_absolute_difference_as_percent_of_the_mean_size": 2.9, "mean_absolute_difference_in_changes_between_members_as_percent_of_their_mean_size": 4.3}, "PBEsol against r²SCAN+rVV10": {"on_each_member's_sign": {"agree": 3, "disagree": 0}, "on_each_pair's_order": {"agree": 3, "disagree": 0}, "mean_difference": -0.247, "mean_absolute_difference_as_percent_of_the_mean_size": 15.4, "mean_absolute_difference_in_changes_between_members_as_percent_of_their_mean_size": 4.3}, "LDA against r²SCAN+rVV10": {"on_each_member's_sign": {"agree": 3, "disagree": 0}, "on_each_pair's_order": {"agree": 3, "disagree": 0}, "mean_difference": -0.323, "mean_absolute_difference_as_percent_of_the_mean_size": 20.2, "mean_absolute_difference_in_changes_between_members_as_percent_of_their_mean_size": 8.7}, "HSE06 against r²SCAN+rVV10": {"on_each_member's_sign": {"agree": 3, "disagree": 0}, "on_each_pair's_order": {"agree": 3, "disagree": 0}, "mean_difference": 0.647, "mean_absolute_difference_as_percent_of_the_mean_size": 40.3, "mean_absolute_difference_in_changes_between_members_as_percent_of_their_mean_size": 8.7}}}, {"quantity": "the barrier to uniform reversal by the tetragonal structure, in meV per formula unit"}, {"quantity": "the barrier to uniform reversal across the cation planes, in meV per formula unit"}, {"quantity": "the barrier on the lowest free path found, in meV per formula unit"}, {"quantity": "the polarisation that reverses by the tetragonal structure, in μC/cm²", "methods_and_checks": ["DFT, from structures that the learned potential PET-MAD proposed. Each semilocal functional has its own relaxations, and any other method is a single point on those of r²SCAN+rVV10. The nearest checks against measurements follow, for r²SCAN+rVV10. The polarisation by the tetragonal route, against spontaneous ones inferred from Y-doped HfO2 films: 12% off on 3 values (mark 20%). This met our marks. That polarisation, against √3 times the remanent one of (111) HfO2 films with Ce, Y or Zr: 2.1 times as large on 5 values (mark 20%); the changes are 46% off; 2 of 2 go the right way. This missed our marks. A remanent value counts only the part of a film that is polar and switches."], "members": [{"member": "Hf0.5Zr0.5O2", "r²SCAN+rVV10": 49.4, "r²SCAN": 47.6, "PBEsol": 50.2, "LDA": 52.2}, {"member": "HfO2", "r²SCAN+rVV10": 50.4, "r²SCAN": 48.7, "PBEsol": 50.9, "LDA": 53.2}, {"member": "ZrO2", "r²SCAN+rVV10": 49.7, "r²SCAN": 47.8, "PBEsol": 50.6, "LDA": 52.4}], "agreement": {"margin": 0.3, "all methods": {"on_each_member's_sign": {"agree": 3, "disagree": 0}, "on_each_pair's_order": {"agree": 1, "disagree": 0, "too_close_to_tell": 2}}, "r²SCAN against r²SCAN+rVV10": {"on_each_member's_sign": {"agree": 3, "disagree": 0}, "on_each_pair's_order": {"agree": 2, "disagree": 0, "too_close_to_tell": 1}, "mean_difference": -1.8, "mean_absolute_difference_as_percent_of_the_mean_size": 3.6, "mean_absolute_difference_in_changes_between_members_as_percent_of_their_mean_size": 20.0}, "PBEsol against r²SCAN+rVV10": {"on_each_member's_sign": {"agree": 3, "disagree": 0}, "on_each_pair's_order": {"agree": 1, "disagree": 0, "too_close_to_tell": 2}, "mean_difference": 0.733, "mean_absolute_difference_as_percent_of_the_mean_size": 1.5, "mean_absolute_difference_in_changes_between_members_as_percent_of_their_mean_size": 40.0}, "LDA against r²SCAN+rVV10": {"on_each_member's_sign": {"agree": 3, "disagree": 0}, "on_each_pair's_order": {"agree": 2, "disagree": 0, "too_close_to_tell": 1}, "mean_difference": 2.77, "mean_absolute_difference_as_percent_of_the_mean_size": 5.6, "mean_absolute_difference_in_changes_between_members_as_percent_of_their_mean_size": 10.0}}}, {"quantity": "the polarisation that reverses across the cation planes, in μC/cm²", "methods_and_checks": ["DFT, from structures that the learned potential PET-MAD proposed. Each semilocal functional has its own relaxations, and any other method is a single point on those of r²SCAN+rVV10. The nearest checks against measurements follow, for r²SCAN+rVV10. The polarisation by the tetragonal route, against spontaneous ones inferred from Y-doped HfO2 films: 12% off on 3 values (mark 20%). This met our marks. That polarisation, against √3 times the remanent one of (111) HfO2 films with Ce, Y or Zr: 2.1 times as large on 5 values (mark 20%); the changes are 46% off; 2 of 2 go the right way. This missed our marks. A remanent value counts only the part of a film that is polar and switches."], "members": [{"member": "Hf0.5Zr0.5O2", "r²SCAN+rVV10": 66.6, "r²SCAN": 67.8, "PBEsol": 66.2, "LDA": 65.9}, {"member": "HfO2", "r²SCAN+rVV10": 67.4, "r²SCAN": 68.6, "PBEsol": 67.1, "LDA": 66.9}, {"member": "ZrO2", "r²SCAN+rVV10": 66.3, "r²SCAN": 67.7, "PBEsol": 66.1, "LDA": 66.2}], "agreement": {"margin": 0.3, "all methods": {"on_each_member's_sign": {"agree": 3, "disagree": 0}, "on_each_pair's_order": {"agree": 2, "disagree": 0, "too_close_to_tell": 1}}, "r²SCAN against r²SCAN+rVV10": {"on_each_member's_sign": {"agree": 3, "disagree": 0}, "on_each_pair's_order": {"agree": 2, "disagree": 0, "too_close_to_tell": 1}, "mean_difference": 1.27, "mean_absolute_difference_as_percent_of_the_mean_size": 1.9, "mean_absolute_difference_in_changes_between_members_as_percent_of_their_mean_size": 18.2}, "PBEsol against r²SCAN+rVV10": {"on_each_member's_sign": {"agree": 3, "disagree": 0}, "on_each_pair's_order": {"agree": 2, "disagree": 0, "too_close_to_tell": 1}, "mean_difference": -0.3, "mean_absolute_difference_as_percent_of_the_mean_size": 0.4, "mean_absolute_difference_in_changes_between_members_as_percent_of_their_mean_size": 18.2}, "LDA against r²SCAN+rVV10": {"on_each_member's_sign": {"agree": 3, "disagree": 0}, "on_each_pair's_order": {"agree": 2, "disagree": 0, "too_close_to_tell": 1}, "mean_difference": -0.433, "mean_absolute_difference_as_percent_of_the_mean_size": 0.6, "mean_absolute_difference_in_changes_between_members_as_percent_of_their_mean_size": 54.5}}}]}